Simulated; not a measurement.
{"series": "Guests as interstitials at the (211) twin boundary of WSi2 (C11b)", "what_changes": "the guest", "about": "These values are gathered from the members' own records, and the series may have further members that aren't given here. A pair of members is compared in the methods that have both. The methods disagree on it if two put it in opposite orders, each by more than any stated margin, and it's otherwise too close to tell if one is within that margin. Signs are counted likewise. A percentage is null where the mean size is within the margin. Agreement between methods doesn't show that they're right.", "quantities": [{"quantity": "segregation energy, in eV: the guest's lowest form at the boundary less its lowest in the bulk, so negative where it's bound", "methods_and_checks": ["r²SCAN relaxations, from a learned potential's search, with the other methods as single points on those structures, scaled to their own lattices. They're at 0 K, with one guest in a small periodic cell. A guest is kept to its named sort of site, in the bulk too, though it may prefer another. In our tests on 6 cases in conducting compounds, twice the area moved the lowest segregation energy by 0.03 eV on average (3% of the mean size, and at most 0.05 eV), and the change in the work of separation by 0.02 eV on average (2% of the mean size, and at most 0.03 eV). Harder searches on other potentials found a form over 0.05 eV lower, in the bulk or at the boundary, in 1 of 20 random cases, and on the faces in 1 of 20. The wider cells were of NiAl, RuAl and TiN, the searches were in those, ZrN and TaN, and neither had a silicide or an antisite. An added guest in a conducting compound has many forms. The perfect crystal's energy, from which a segregation energy counts, is corrected to a cell of 432 sites, by a method's own change there, or else by that of r²SCAN (or RPBE, for RPBE+D4). In MoSi2 and WSi2 a defect's energy can converge slowly with the cell's size. So a weak binding's sign may differ at a lower coverage. Too few measurements could be compared to pass or fail our segregation energies in conducting compounds. Against the only one, a loosely measured free energy in NiAl, r²SCAN bound the guest too strongly, by 438% of the measured size."], "members": [{"member": "H as an interstitial", "r²SCAN": -0.76, "PBEsol": -0.79, "RPBE": -0.77}, {"member": "B as an interstitial", "r²SCAN": -1.71, "PBEsol": -1.55, "RPBE": -1.64}, {"member": "C as an interstitial", "r²SCAN": -2.8, "PBEsol": -2.44, "RPBE": -2.32}, {"member": "N as an interstitial", "r²SCAN": -2.25, "PBEsol": -1.78, "RPBE": -1.82}, {"member": "O as an interstitial", "r²SCAN": -2.28, "PBEsol": -2.02, "RPBE": -2.04}, {"member": "F as an interstitial", "r²SCAN": -3.12, "PBEsol": -3.11, "RPBE": -3.01}], "agreement": {"margin": 0.05, "all methods": {"on_each_member's_sign": {"agree": 6, "disagree": 0}, "on_each_pair's_order": {"agree": 14, "disagree": 0, "too_close_to_tell": 1}}, "PBEsol against r²SCAN": {"on_each_member's_sign": {"agree": 6, "disagree": 0}, "on_each_pair's_order": {"agree": 14, "disagree": 0, "too_close_to_tell": 1}, "mean_difference": 0.205, "mean_absolute_difference_as_percent_of_the_mean_size": 10.0, "mean_absolute_difference_in_changes_between_members_as_percent_of_their_mean_size": 24.2}, "RPBE against r²SCAN": {"on_each_member's_sign": {"agree": 6, "disagree": 0}, "on_each_pair's_order": {"agree": 14, "disagree": 0, "too_close_to_tell": 1}, "mean_difference": 0.22, "mean_absolute_difference_as_percent_of_the_mean_size": 10.4, "mean_absolute_difference_in_changes_between_members_as_percent_of_their_mean_size": 24.2}}}, {"quantity": "change in the ideal work of separation, in eV for each guest, when the boundary is parted into two free faces, with the guest in its lowest form on or just under either face", "methods_and_checks": ["r²SCAN relaxations, from a learned potential's search, with the other methods as single points on those structures, scaled to their own lattices. They're at 0 K, with one guest in a small periodic cell. A guest is kept to its named sort of site, in the bulk too, though it may prefer another. In our tests on 6 cases in conducting compounds, twice the area moved the lowest segregation energy by 0.03 eV on average (3% of the mean size, and at most 0.05 eV), and the change in the work of separation by 0.02 eV on average (2% of the mean size, and at most 0.03 eV). Harder searches on other potentials found a form over 0.05 eV lower, in the bulk or at the boundary, in 1 of 20 random cases, and on the faces in 1 of 20. The wider cells were of NiAl, RuAl and TiN, the searches were in those, ZrN and TaN, and neither had a silicide or an antisite. An added guest in a conducting compound has many forms. Too few measurements could be compared to pass or fail our changes to cohesion in conducting compounds. r²SCAN had the right sign for 0 of 2 guests that mechanical tests find to strengthen NiAl's boundaries, or for 2 of 2 with the guest left where the cut finds it. No other compound was checked."], "members": [{"member": "H as an interstitial", "r²SCAN": -1.27, "PBEsol": -1.09, "RPBE": -1.14}, {"member": "B as an interstitial", "r²SCAN": -1.05, "PBEsol": -1.08, "RPBE": -0.96}, {"member": "C as an interstitial", "r²SCAN": -1.17, "PBEsol": -1.18, "RPBE": -1.19}, {"member": "N as an interstitial", "r²SCAN": -1.78, "PBEsol": -1.86, "RPBE": -1.97}, {"member": "O as an interstitial", "r²SCAN": -3.06, "PBEsol": -3.01, "RPBE": -3.09}, {"member": "F as an interstitial", "r²SCAN": -3.78, "PBEsol": -3.7, "RPBE": -3.76}], "agreement": {"margin": 0.05, "all methods": {"on_each_member's_sign": {"agree": 6, "disagree": 0}, "on_each_pair's_order": {"agree": 13, "disagree": 1, "too_close_to_tell": 1}}, "PBEsol against r²SCAN": {"on_each_member's_sign": {"agree": 6, "disagree": 0}, "on_each_pair's_order": {"agree": 13, "disagree": 1, "too_close_to_tell": 1}, "mean_difference": 0.0317, "mean_absolute_difference_as_percent_of_the_mean_size": 3.6, "mean_absolute_difference_in_changes_between_members_as_percent_of_their_mean_size": 8.5}, "RPBE against r²SCAN": {"on_each_member's_sign": {"agree": 6, "disagree": 0}, "on_each_pair's_order": {"agree": 14, "disagree": 0, "too_close_to_tell": 1}, "mean_difference": 0.0, "mean_absolute_difference_as_percent_of_the_mean_size": 4.0, "mean_absolute_difference_in_changes_between_members_as_percent_of_their_mean_size": 10.1}}}]}